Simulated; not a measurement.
{"fragment": "Ni(CH3CH(CH3)NC(CH2)NCH(CH3)CH3)(iPr-amd)", "formula": "NiC16H33N4", "abbreviations": {"iPr-amd": "N,N'-diisopropylacetamidinate, C8H17N2"}, "face": "NiSi₂(111)", "about": "Part of a network of reactions for the thermal atomic layer deposition of NiSi2 on itself. The slab was cut from the crystal at rev-vdW-DF2's lattice (a = 5.437 Å), and is 10.9 Å thick, with its lowest 50% of atoms held and Si outermost. In rev-vdW-DF2 it had the lowest surface energy of 18 endings of 9 low-index faces that aren't polar, each in its smallest cell, at chemical potentials midway between those of the film's equilibria with its two neighbouring solids. In rev-vdW-DF2's tests of this slab with Cl, CO and an adatom, a finer k-mesh than the energies' moved an energy of adsorption by up to 0.02 eV (2.5%), a wider cell (where the site was the same) by 0.009 eV (1.1%), and more held layers by 0.01 eV (1.2%), where the percentages are of those energies' mean size.", "method": "Plane-wave PAW DFT. rev-vdW-DF2 made the structures and vibrations, from starts that learned potentials proposed, and r²SCAN+rVV10, optB88-vdW and RPBE are single points on those structures. optB88-vdW is close kin to rev-vdW-DF2, so their agreement shows little, and RPBE has no dispersion, so it binds large fragments too weakly. A star marks what is adsorbed. Each fragment is alone in its cell on a clean face, where a film that grows is crowded and rough. Energies are electronic, with no zero-point energy unless they say so. The slab is Ni48Si96, with its lowest 72 atoms held, in a cell of 1.54 nm² by 30 Å, with a dipole correction. Its k-mesh is 2×2 shifted for structures and 2×2 shifted for energies, which are extrapolated from a Gaussian smearing of 0.2 eV. Each energy had a search for lower electronic states. rev-vdW-DF2's also tested for a magnet, and the other methods have spin only where it found one. Free molecules and solids were relaxed in rev-vdW-DF2 too, in cells and meshes of their own, and each method has one cutoff for them and the slab. Atoms count as bonded within 1.22 times the sum of their covalent radii plus 0.1 Å, and hollows of different stacking aren't told apart. Wavenumbers are with the slab held still, so by the reduced mass the stretch of a bond to one of its atoms is too low, by up to about half where that atom is much the lighter.", "search": "The learned potential PET-MAD relaxed 112 starts, which were made by docking it at random sites. It then tried 96 changes to the lowest. Another learned potential relaxed 144 more starts. DFT relaxed 4 of the proposed structures.", "known_errors": ["Against 9 binding energies of H, O and small molecules on Ru, Rh and Ir, derived from measurements, the mean absolute error was 0.33 eV (29% of the mean size) in rev-vdW-DF2, 0.49 (43%) in r²SCAN+rVV10, 0.33 (29%) in optB88-vdW and 0.29 (25%) in RPBE. In rev-vdW-DF2, all of them were too strong. RPBE's error is mostly that of NH₃ and two alkanes, which it binds too weakly or not at all. In rev-vdW-DF2, 7 differences between them of over 0.2 eV (0.61 on average) were 25% off, and 100% had the right sign. So rev-vdW-DF2 missed our pass mark (0.2 eV and 25%, with differences under 50% off and 85% right in sign). Trends between faces are barely tested. No measured case had a halogen, a precursor or a large ligand, or was on Mo or a compound.", "In all 26 whole reactions that were checked against tabulated enthalpies (of metal halides, carbonyls and RuO₄), all four methods put the way from the gaseous precursor to the film too far uphill, by a mean 1.6 to 1.9 eV a molecule (47% to 57% of the mean size). Their spread doesn't show this error, and how it's shared among the steps is unknown.", "A random 75 early fragments were searched again, about three times as hard and from another seed. In rev-vdW-DF2 that found a state over 0.1 eV lower (3% of a mean formation energy) in 6 of them, by at most 0.8 eV. The larger ones among them had had about 50 to 65 starts on PET-MAD, where later ones have 112."], "first_starts_that_became_something_else_on_PET-MAD": {"Ni(CH3CH(CH3)NC(CH2)NC(CH3)CH3)(iPr-amd)* + H*": 3, "Ni(iPr-amd)* + CH3CH(CH3)NC(CH2)NCH(CH3)CH3*": 3, "Ni(CH3CH(CH3)NC(CH2)NCH(CH3)CH3)* + iPr-amd*": 2, "Ni(iPr-amd)* + CH3CH(CH3)NC(CH2)NC(CH3)CH3* + H*": 1, "others": 3}, "formation_energy_eV": {"reaction": "Ni(solid) + 16 CH4(g) + 4 NH3(g) → Ni(CH3CH(CH3)NC(CH2)NCH(CH3)CH3)(iPr-amd)* + 21.5 H2(g)", "rev-vdW-DF2": 11.61, "r²SCAN+rVV10": 13.2, "optB88-vdW": 11.11, "RPBE": 18.64, "range": "7.53 eV, 55% of their mean size (2.09 eV without RPBE)", "signs": "agree"}, "in_rev-vdW-DF2": {"bonded": "Ni to 1 Ni and 2 Si; C to 1 Si; N to 1 Si (×3)", "bonds_to_the_slab_Å": {"Ni1–Si(s)": [2.21, 2.41], "Ni1–Ni(s)": [2.44], "C2–Si(s)": [2.1], "N6–Si(s)": [1.89], "N17–Si(s)": [1.91], "N44–Si(s)": [1.83]}, "own_bonds_Å": {"C2–C5": 1.45, "C5–N6": 1.39, "N6–C7": 1.5, "C7–C9": 1.53, "C7–C13": 1.53, "Ni1–N17": 2.1, "C5–N17": 1.42, "N17–C18": 1.51, "C18–C20": 1.53, "C18–C24": 1.52, "C28–C32": 1.51, "Ni1–N33": 1.94, "C32–N33": 1.32, "N33–C34": 1.5, "C34–C36": 1.53, "C34–C40": 1.53, "C32–N44": 1.39, "N44–C45": 1.5, "C45–C47": 1.53, "C45–C51": 1.53}, "bader_charge_e": -2.06, "bader_charges_e": {"Ni1": 0.23, "C2": -0.4, "C5": 0.74, "N6": -1.31, "C7": 0.31, "C9": 0.02, "C13": 0.01, "N17": -1.29, "C18": 0.31, "C20": 0.0, "C24": 0.02, "C28": 0.02, "C32": 0.97, "N33": -1.07, "C34": 0.32, "C36": 0.01, "C40": 0.0, "N44": -1.38, "C45": 0.32, "C47": 0.01, "C51": 0.02}, "work_function_eV": {"clean": 4.74, "with_it": 3.37}, "d_band_centre_of_the_bonded_atoms_when_clean_eV": -2.66, "largest_move_of_a_slab_atom_Å": 0.24, "poses_and_their_eV_above_it_on_the_structures_mesh": [["Ni to 1 Ni and 2 Si; C to 1 Si; N to 1 Si (×3)", 0.0], ["Ni to 1 Ni and 2 Si; C to 1 Si; N to 1 Si (×2)", 0.02], ["Ni to 1 Ni and 2 Si; C to 1 Si; N to 1 Si (×2)", 0.09], ["Ni to 1 Ni and 2 Si; C to 1 Si; C to 1 Ni; N to 1 Si (×3)", 0.42]], "structure_Å": "Ni1 0.00 0.00 1.36; C2 -4.26 -0.68 2.03; H3 -4.78 -1.55 2.45; H4 -4.68 0.26 2.39; C5 -2.81 -0.78 2.01; N6 -2.21 -2.02 1.93; C7 -2.75 -3.10 2.84; H8 -3.68 -3.51 2.40; C9 -3.03 -2.58 4.25; H10 -3.78 -1.78 4.29; H11 -2.11 -2.22 4.72; H12 -3.41 -3.42 4.85; C13 -1.71 -4.21 2.95; H14 -1.47 -4.66 1.98; H15 -2.08 -5.00 3.61; H16 -0.77 -3.81 3.37; N17 -2.00 0.37 1.88; C18 -2.08 1.44 2.95; H19 -1.27 2.12 2.64; C20 -3.36 2.27 3.04; H21 -3.73 2.54 2.04; H22 -3.14 3.21 3.57; H23 -4.16 1.76 3.59; C24 -1.73 0.88 4.33; H25 -0.78 0.33 4.32; H26 -1.64 1.71 5.05; H27 -2.52 0.21 4.69; C28 2.57 2.26 4.04; H29 2.89 1.41 4.64; H30 2.06 2.96 4.71; H31 3.47 2.77 3.66; C32 1.68 1.89 2.88; N33 1.25 0.66 2.69; C34 1.83 -0.43 3.53; H35 1.79 -0.10 4.59; C36 3.28 -0.74 3.14; H37 3.31 -1.15 2.12; H38 3.93 0.14 3.17; H39 3.70 -1.50 3.82; C40 0.99 -1.71 3.44; H41 1.36 -2.43 4.19; H42 1.08 -2.18 2.45; H43 -0.07 -1.52 3.64; N44 1.35 2.92 2.01; C45 1.06 4.29 2.55; H46 0.72 4.84 1.65; C47 2.25 5.09 3.08; H48 3.15 4.92 2.47; H49 2.00 6.16 3.00; H50 2.48 4.89 4.13; C51 -0.12 4.32 3.52; H52 -0.24 5.35 3.91; H53 0.02 3.65 4.38; H54 -1.05 4.05 3.01; Ni(s) -0.67 -0.79 -0.85; Si(s) 1.54 -0.74 -0.05; Si(s) -1.77 1.04 0.10; Si(s) -4.96 -0.75 0.06; Si(s) -1.79 -2.54 0.17; Si(s) 1.51 2.93 0.19"}, "run_times": ["a search for a fragment's poses with the learned potential PET-MAD (198 atoms): 2,675 s on 16 vCPUs (Intel Xeon).", "relaxations with a learned potential, and not DFT (198 atoms): 72 s on one shared H100.", "rev-vdW-DF2 relaxation of a slab, 5 runs (144 to 198 atoms): 56 to 981 s each on 16 vCPUs (AMD EPYC, Intel Xeon).", "rev-vdW-DF2 single point on a slab, with a search for lower electronic states, 4 runs (144 to 198 atoms): 43 to 2,536 s each on 16 vCPUs (AMD EPYC, Intel Xeon).", "r²SCAN+rVV10 single point on a slab, with a search for lower electronic states, 2 runs (144 to 198 atoms): 229 to 277 s each on 16 vCPUs (AMD EPYC).", "optB88-vdW single point on a slab, with a search for lower electronic states, 2 runs (144 to 198 atoms): 49 to 141 s each on 16 vCPUs (AMD EPYC, Intel Xeon).", "RPBE single point on a slab, with a search for lower electronic states, 2 runs (144 to 198 atoms): 35 to 255 s each on 16 vCPUs (AMD EPYC, Intel Xeon).", "rev-vdW-DF2 force constants of an adsorbate by finite differences in the DFT code, 9 runs (198 atoms): 2,015 to 5,873 s each on 16 vCPUs (AMD EPYC, Intel Xeon)."]}